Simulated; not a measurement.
{"formula": "V2FeRh5", "space_group": "Pbam", "property": "orbital make-up of the electronic states", "method": {"name": "r²SCAN, with Löwdin's projections of the states", "program": "our DFT code", "known_error": "In our tests on 61 crystals, our DFT code and VASP agreed within 0.05 eV on a centre and 1 point on a share nine times in ten, but another choice of orbitals often changes a share by 10 to 60% of itself, and typically moves a centre by 0.1 eV, or by 0.3 for an early metal's d and 0.7 for a metal's p."}, "notes": ["Our DFT code projects the states on free atoms' orbitals, made orthogonal by Löwdin's method, and our own script averages over energy, so counts and shares are approximate.", "A shell's centre is the mean energy of the middle 80% of its filled states, over all its element's atoms, and its marks are the means around their 10% and 90% points. Its count includes its share of the bonds, so a formally empty shell has one too.", "Energies are from the Fermi level, and states are counted down to −12 eV, or −17 for V 3d. A shell may have gaps between its marks, so its centre is a mean and needn't be a level. Weight in a distant band can pull a mark far out, and the centre too.", "Densities of states are of both spins, and are converged to about 5%, except beside narrow peaks and in dips. Those at the Fermi level are averaged over about 0.1 eV, so beside a steep edge they take in its tail.", "The rest of the states lies in shells that aren't named, such as most elements' outer s, or in no orbital, as between the atoms. Most metals' empty p shells aren't projected on, so their neighbours' counts and shares take in part of that weight.", "The remaining notes are on the crystal's structure and ground state.", "r²SCAN puts the magnetic metals Cr, Fe and Co too low in energy beside many of their compounds, so one that has been made can seem unstable, most of all where that element is among its competing phases.", "r²SCAN can give a metal moments that are too large, or that the real one lacks, and can choose the wrong order."], "caution": "The crystal's structure or ground state is in some doubt; see the notes after the results.", "structure": {"cell": {"a": 5.303, "b": 10.566, "c": 3.797}, "sites": [["V", "4g", 0.2349, 0.3732, 0], ["Fe", "2b", 0, 0, 0.5], ["Rh", "2d", 0, 0.5, 0.5], ["Rh", "4g", 0.2316, 0.1202, 0], ["Rh", "4h", 0.0242, 0.7532, 0.5]], "relaxed_in": "r²SCAN", "starting_structure": "a calculated one from the Alexandria database"}, "values": {"filled_shells": {"V 3d": {"electrons_per_atom": 3.8, "centre_eV": -2.41, "lower_mark_eV": -5.1, "upper_mark_eV": -0.5}, "Fe 3d": {"electrons_per_atom": 6.5, "centre_eV": -3.13, "lower_mark_eV": -5.1, "upper_mark_eV": -0.7}, "Rh 4d": {"electrons_per_atom": 8.2, "centre_eV": -3.19, "lower_mark_eV": -5.3, "upper_mark_eV": -1.0}}, "states_at_the_fermi_level_per_eV_per_atom": 0.59, "mean_states_per_eV_per_atom_in_ranges_from_the_fermi_level": {"−1.5 to 0 eV": 1.03, "−0.3 to 0 eV": 0.65, "0 to 0.3 eV": 0.65, "0 to 1.5 eV": 1.25}, "shares_at_the_fermi_level_percent": {"Rh 4d": 51, "V 3d": 27, "Fe 3d": 12, "the rest": 10}, "states_at_the_fermi_level_per_eV_per_atom_of_its_element": {"V 3d": 0.62, "Fe 3d": 0.57, "Rh 4d": 0.48}}, "ground_state": {"method": "r²SCAN", "program": "our DFT code", "energy_above_hull_meV_per_atom": 25, "magnetic_order": "antiferromagnetic"}, "notes_on_the_results": {"notes": ["Within 1.5 eV of the Fermi level the density of states, per eV and atom and averaged over about 0.1 eV, is highest (1.59) at the upper end of that range. Within 1.5 eV of the Fermi level it is lowest (0.59) at −0.05 eV.", "The remaining notes are on the crystal's structure and ground state.", "In its magnetic order, a distortion shifts atoms by up to 0.01 Å, which is averaged out in the structure that is given."]}, "run_times": {"this_property": ["Our DFT code, r²SCAN single point with density of states (32 atoms, 144 k-points, 833-point k-mesh for the density of states, spin-polarised): 16 min on 16 vCPUs (Intel Xeon)."]}}